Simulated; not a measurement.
{"formula": "CaAgP", "space_group": "Pnma", "property": "effective masses", "method": {"name": "r²SCAN without spin–orbit coupling or phonons, as the bare bands' conductivity masses, averaged over each edge's carriers at 300 K", "program": "The DFT code and BoltzTraP2 26.3.1", "known_error": "In our tests against HSE06 with spin–orbit coupling, r²SCAN's mean masses were 8% off for the electrons of 12 semiconductors and 13% off for the holes of nine, which were mostly too light."}, "notes": ["A carrier's mass is the harmonic mean over directions.", "The distance to the next band is the least at one k-point, among the states within 0.1 eV of the edge.", "Coordinates of k are in the reciprocal axes of the conventional cell."], "values": {"electron_mass_mₑ": 0.26, "electron_masses_by_direction_mₑ": {"along c": 0.24, "along b": 0.27, "along a": 0.29}, "electron_density_of_states_mass_mₑ": 0.37, "effective_density_of_conduction_states_at_300_K_per_cm3": 5.6e+18, "conduction_bottom_at": "near k = (0, 0, 0.07)", "distance_to_the_next_conduction_band_eV": 0.23, "hole_mass_mₑ": 0.23, "hole_masses_by_direction_mₑ": {"along b": 0.11, "along c": 0.33, "along a": 0.98}, "hole_density_of_states_mass_mₑ": 0.31, "effective_density_of_valence_states_at_300_K_per_cm3": 4.3e+18, "valence_top_at": "Γ", "distance_to_the_next_valence_band_eV": 0.46}, "structure": {"cell": {"a": 7.143, "b": 4.18, "c": 8.02}, "sites": [["Ca", "4c", 0.0313, 0.25, 0.1828], ["Ag", "4c", 0.141, 0.25, 0.5596], ["P", "4c", 0.2527, 0.25, 0.8759]], "relaxed_in": "r²SCAN", "starting_structure": "a calculated one from the Open Quantum Materials Database"}, "ground_state": {"method": "r²SCAN", "program": "dft", "energy_above_hull_meV_per_atom": 12, "magnetic_order": "none"}, "notes_on_the_results": {"notes": ["The remaining notes are on the crystal's structure and ground state.", "The crystal lies 12 meV per atom above another structure of this formula, a measured one (COD 7209300) in space group P-62m.", "At its size, the gap in r²SCAN is typically 20 to 40% too narrow, by our tests, and can be under half the real one."]}, "run_times": {"this_property": ["r²SCAN single point with band energies (12 atoms, 108 k-points, bands at 52 k-points): 17 s on 4 vCPUs (AMD EPYC).", "r²SCAN single point with band energies, 5 runs (12 atoms, 108 k-points): from 11 s (bands at 253 k-points) to 17 s (bands at 191 k-points) on 16 vCPUs (AMD EPYC), summing to 68 s.", "BoltzTraP2, band interpolation and Boltzmann transport (12 atoms, 3 bands, 711 irreducible k-points): 19 s on 4 vCPUs (Intel Xeon).", "Together these used 21 vCPU-minutes."]}}